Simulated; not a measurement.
{"series": "Core levels after adsorption of HfF4 on the close-packed faces of bare metals", "what_changes": "the metal", "about": "These values are gathered from the members' own records, and the series may have further members that aren't given here. A pair of members is compared in the methods that have both. The methods disagree on it if two put it in opposite orders, each by more than any stated margin, and it's otherwise too close to tell if one is within that margin. Signs are counted likewise. A percentage is null where the mean size is within the margin. Agreement between methods doesn't show that they're right.", "quantities": [{"quantity": "Hf 4f7/2 binding energy from the Fermi level, in eV", "methods_and_checks": ["Plane-wave PAW DFT in VASP 6.6.1, as the difference of total energies with and without a core hole, corrected on a surface for the hole's periodic images. Each functional takes the same structure, which r²SCAN+rVV10 in our DFT code relaxed, mostly from a learned potential's proposal. Each element's binding energies are tied to one measured line, so the functionals' agreement on their size shows little, and it's their changes between members that test them. The runs have a frozen core, and on our test molecules r²SCAN's 2p shifts of Al, Si, P and S were on average 6 to 7% larger than all-electron PySCF's, by up to 0.6 eV, and some metals' were off by as large a share or more. A small shift whose initial- and final-state parts nearly cancel can be off by a larger one. A member with unlike atoms of an element gives the sort that its note names. Unless the quantity names an element, that atom can be of another element from one member to the next, as the one that binds comes first. Outside metals each face has its own zero, its vacuum level, so a change of binding energy between faces includes that of their potentials, and spectra wouldn't show it as it stands. Members can differ in their site and coverage, and their own records have the known errors."], "members": [{"member": "bare Co(0001)", "note": "4f7/2 of Hf in HfF4, bonded to 4 F, and to 2 Co of the surface; its sort is unchecked against measurements", "r²SCAN": 16.37, "RPBE": 16.23, "PBEsol": 16.1}, {"member": "bare Cu(111)", "note": "4f7/2 of Hf in HfF4, bonded to 4 F, and to 2 Cu of the surface; its sort is unchecked against measurements", "r²SCAN": 16.53, "RPBE": 16.4, "PBEsol": 16.27}, {"member": "bare Mo(110)", "note": "4f7/2 of Hf in HfF4, bonded to 4 F, and to Mo of the surface; its sort is unchecked against measurements", "r²SCAN": 15.79, "RPBE": 15.68, "PBEsol": 15.6}, {"member": "bare Ru(0001)", "note": "4f7/2 of Hf in HfF4, bonded to 4 F, and to Ru of the surface; its sort is unchecked against measurements", "r²SCAN": 15.79, "RPBE": 15.67, "PBEsol": 15.57}, {"member": "bare W(110)", "note": "4f7/2 of Hf in HfF4, bonded to 4 F, and to W of the surface; its sort is unchecked against measurements", "r²SCAN": 15.67, "RPBE": 15.59, "PBEsol": 15.52}], "agreement": {"margin": 0.1, "all methods": {"on_each_member's_sign": {"agree": 5, "disagree": 0}, "on_each_pair's_order": {"agree": 7, "disagree": 0, "too_close_to_tell": 3}}, "RPBE against r²SCAN": {"on_each_member's_sign": {"agree": 5, "disagree": 0}, "on_each_pair's_order": {"agree": 7, "disagree": 0, "too_close_to_tell": 3}, "mean_difference": -0.116, "mean_absolute_difference_as_percent_of_the_mean_size": 0.7, "mean_absolute_difference_in_changes_between_members_as_percent_of_their_mean_size": 6.1}, "PBEsol against r²SCAN": {"on_each_member's_sign": {"agree": 5, "disagree": 0}, "on_each_pair's_order": {"agree": 7, "disagree": 0, "too_close_to_tell": 3}, "mean_difference": -0.218, "mean_absolute_difference_as_percent_of_the_mean_size": 1.4, "mean_absolute_difference_in_changes_between_members_as_percent_of_their_mean_size": 13.5}}}, {"quantity": "shift from free HfF4's Hf bonded to 4 F, in eV", "methods_and_checks": ["Plane-wave PAW DFT in VASP 6.6.1, as the difference of total energies with and without a core hole, corrected on a surface for the hole's periodic images. Each functional takes the same structure, which r²SCAN+rVV10 in our DFT code relaxed, mostly from a learned potential's proposal. Each element's binding energies are tied to one measured line, so the functionals' agreement on their size shows little, and it's their changes between members that test them. The runs have a frozen core, and on our test molecules r²SCAN's 2p shifts of Al, Si, P and S were on average 6 to 7% larger than all-electron PySCF's, by up to 0.6 eV, and some metals' were off by as large a share or more. A small shift whose initial- and final-state parts nearly cancel can be off by a larger one. A member with unlike atoms of an element gives the sort that its note names. Unless the quantity names an element, that atom can be of another element from one member to the next, as the one that binds comes first. Outside metals each face has its own zero, its vacuum level, so a change of binding energy between faces includes that of their potentials, and spectra wouldn't show it as it stands. Members can differ in their site and coverage, and their own records have the known errors."], "members": [{"member": "bare Co(0001)", "note": "4f7/2 of Hf in HfF4, bonded to 4 F, and to 2 Co of the surface; counted from free HfF4's Hf bonded to 4 F; its sort is unchecked against measurements", "r²SCAN": -3.82, "RPBE": -3.8, "PBEsol": -3.65}, {"member": "bare Cu(111)", "note": "4f7/2 of Hf in HfF4, bonded to 4 F, and to 2 Cu of the surface; counted from free HfF4's Hf bonded to 4 F; its sort is unchecked against measurements", "r²SCAN": -3.83, "RPBE": -3.8, "PBEsol": -3.66}, {"member": "bare Mo(110)", "note": "4f7/2 of Hf in HfF4, bonded to 4 F, and to Mo of the surface; counted from free HfF4's Hf bonded to 4 F; its sort is unchecked against measurements", "r²SCAN": -4.78, "RPBE": -4.68, "PBEsol": -4.51}, {"member": "bare Ru(0001)", "note": "4f7/2 of Hf in HfF4, bonded to 4 F, and to Ru of the surface; counted from free HfF4's Hf bonded to 4 F; its sort is unchecked against measurements", "r²SCAN": -4.37, "RPBE": -4.27, "PBEsol": -4.11}, {"member": "bare W(110)", "note": "4f7/2 of Hf in HfF4, bonded to 4 F, and to W of the surface; counted from free HfF4's Hf bonded to 4 F; its sort is unchecked against measurements", "r²SCAN": -4.62, "RPBE": -4.54, "PBEsol": -4.42}], "agreement": {"margin": 0.1, "all methods": {"on_each_member's_sign": {"agree": 5, "disagree": 0}, "on_each_pair's_order": {"agree": 8, "disagree": 0, "too_close_to_tell": 2}}, "RPBE against r²SCAN": {"on_each_member's_sign": {"agree": 5, "disagree": 0}, "on_each_pair's_order": {"agree": 9, "disagree": 0, "too_close_to_tell": 1}, "mean_difference": 0.066, "mean_absolute_difference_as_percent_of_the_mean_size": 1.5, "mean_absolute_difference_in_changes_between_members_as_percent_of_their_mean_size": 8.5}, "PBEsol against r²SCAN": {"on_each_member's_sign": {"agree": 5, "disagree": 0}, "on_each_pair's_order": {"agree": 8, "disagree": 0, "too_close_to_tell": 2}, "mean_difference": 0.214, "mean_absolute_difference_as_percent_of_the_mean_size": 5.0, "mean_absolute_difference_in_changes_between_members_as_percent_of_their_mean_size": 10.7}}}, {"quantity": "F 1s binding energy from the Fermi level, in eV", "methods_and_checks": ["Plane-wave PAW DFT in VASP 6.6.1, as the difference of total energies with and without a core hole, corrected on a surface for the hole's periodic images. Each functional takes the same structure, which r²SCAN+rVV10 in our DFT code relaxed, mostly from a learned potential's proposal. Each element's binding energies are tied to one measured line, so the functionals' agreement on their size shows little, and it's their changes between members that test them. The runs have a frozen core, and on our test molecules r²SCAN's 2p shifts of Al, Si, P and S were on average 6 to 7% larger than all-electron PySCF's, by up to 0.6 eV, and some metals' were off by as large a share or more. A small shift whose initial- and final-state parts nearly cancel can be off by a larger one. A member with unlike atoms of an element gives the sort that its note names. Unless the quantity names an element, that atom can be of another element from one member to the next, as the one that binds comes first. Outside metals each face has its own zero, its vacuum level, so a change of binding energy between faces includes that of their potentials, and spectra wouldn't show it as it stands. Members can differ in their site and coverage, and their own records have the known errors."], "members": [{"member": "bare Co(0001)", "note": "1s of F in HfF4, bonded to Hf, and to Co of the surface; its sort is unchecked against measurements", "r²SCAN": 684.09, "RPBE": 684.08, "PBEsol": 684.14}, {"member": "bare Cu(111)", "note": "1s of F in HfF4, bonded to Hf, and to Cu of the surface; its sort is unchecked against measurements", "r²SCAN": 684.13, "RPBE": 684.11, "PBEsol": 684.15}, {"member": "bare Mo(110)", "note": "1s of F in HfF4, bonded to Hf, and to Mo of the surface; its sort is unchecked against measurements", "r²SCAN": 684.77, "RPBE": 684.7, "PBEsol": 684.79}, {"member": "bare Ru(0001)", "note": "1s of F in HfF4, bonded to Hf, and to Ru of the surface; its sort is unchecked against measurements", "r²SCAN": 684.05, "RPBE": 683.99, "PBEsol": 684.06}, {"member": "bare W(110)", "note": "1s of F in HfF4, bonded to Hf, and to W of the surface; its sort is unchecked against measurements", "r²SCAN": 684.83, "RPBE": 684.8, "PBEsol": 684.9}], "agreement": {"margin": 0.1, "all methods": {"on_each_member's_sign": {"agree": 5, "disagree": 0}, "on_each_pair's_order": {"agree": 6, "disagree": 0, "too_close_to_tell": 4}}, "RPBE against r²SCAN": {"on_each_member's_sign": {"agree": 5, "disagree": 0}, "on_each_pair's_order": {"agree": 6, "disagree": 0, "too_close_to_tell": 4}, "mean_difference": -0.038, "mean_absolute_difference_as_percent_of_the_mean_size": 0.0, "mean_absolute_difference_in_changes_between_members_as_percent_of_their_mean_size": 7.1}, "PBEsol against r²SCAN": {"on_each_member's_sign": {"agree": 5, "disagree": 0}, "on_each_pair's_order": {"agree": 6, "disagree": 0, "too_close_to_tell": 4}, "mean_difference": 0.034, "mean_absolute_difference_as_percent_of_the_mean_size": 0.0, "mean_absolute_difference_in_changes_between_members_as_percent_of_their_mean_size": 6.7}}}, {"quantity": "shift from free HfF4's F bonded to Hf, in eV", "methods_and_checks": ["Plane-wave PAW DFT in VASP 6.6.1, as the difference of total energies with and without a core hole, corrected on a surface for the hole's periodic images. Each functional takes the same structure, which r²SCAN+rVV10 in our DFT code relaxed, mostly from a learned potential's proposal. Each element's binding energies are tied to one measured line, so the functionals' agreement on their size shows little, and it's their changes between members that test them. The runs have a frozen core, and on our test molecules r²SCAN's 2p shifts of Al, Si, P and S were on average 6 to 7% larger than all-electron PySCF's, by up to 0.6 eV, and some metals' were off by as large a share or more. A small shift whose initial- and final-state parts nearly cancel can be off by a larger one. A member with unlike atoms of an element gives the sort that its note names. Unless the quantity names an element, that atom can be of another element from one member to the next, as the one that binds comes first. Outside metals each face has its own zero, its vacuum level, so a change of binding energy between faces includes that of their potentials, and spectra wouldn't show it as it stands. Members can differ in their site and coverage, and their own records have the known errors."], "members": [{"member": "bare Co(0001)", "note": "1s of F in HfF4, bonded to Hf, and to Co of the surface; counted from free HfF4's F bonded to Hf; its sort is unchecked against measurements", "r²SCAN": -3.5, "RPBE": -3.56, "PBEsol": -3.38}, {"member": "bare Cu(111)", "note": "1s of F in HfF4, bonded to Hf, and to Cu of the surface; counted from free HfF4's F bonded to Hf; its sort is unchecked against measurements", "r²SCAN": -3.61, "RPBE": -3.7, "PBEsol": -3.55}, {"member": "bare Mo(110)", "note": "1s of F in HfF4, bonded to Hf, and to Mo of the surface; counted from free HfF4's F bonded to Hf; its sort is unchecked against measurements", "r²SCAN": -3.19, "RPBE": -3.27, "PBEsol": -3.08}, {"member": "bare Ru(0001)", "note": "1s of F in HfF4, bonded to Hf, and to Ru of the surface; counted from free HfF4's F bonded to Hf; its sort is unchecked against measurements", "r²SCAN": -3.5, "RPBE": -3.57, "PBEsol": -3.39}, {"member": "bare W(110)", "note": "1s of F in HfF4, bonded to Hf, and to W of the surface; counted from free HfF4's F bonded to Hf; its sort is unchecked against measurements", "r²SCAN": -2.85, "RPBE": -2.94, "PBEsol": -2.8}], "agreement": {"margin": 0.1, "all methods": {"on_each_member's_sign": {"agree": 5, "disagree": 0}, "on_each_pair's_order": {"agree": 9, "disagree": 0, "too_close_to_tell": 1}}, "RPBE against r²SCAN": {"on_each_member's_sign": {"agree": 5, "disagree": 0}, "on_each_pair's_order": {"agree": 9, "disagree": 0, "too_close_to_tell": 1}, "mean_difference": -0.078, "mean_absolute_difference_as_percent_of_the_mean_size": 2.3, "mean_absolute_difference_in_changes_between_members_as_percent_of_their_mean_size": 4.4}, "PBEsol against r²SCAN": {"on_each_member's_sign": {"agree": 5, "disagree": 0}, "on_each_pair's_order": {"agree": 9, "disagree": 0, "too_close_to_tell": 1}, "mean_difference": 0.09, "mean_absolute_difference_as_percent_of_the_mean_size": 2.7, "mean_absolute_difference_in_changes_between_members_as_percent_of_their_mean_size": 10.4}}}, {"quantity": "shift from the substrate's own line, of a surface atom that the species has changed, in eV", "methods_and_checks": ["Plane-wave PAW DFT in VASP 6.6.1, as the difference of total energies with and without a core hole, corrected on a surface for the hole's periodic images. Each functional takes the same structure, which r²SCAN+rVV10 in our DFT code relaxed, mostly from a learned potential's proposal. Each element's binding energies are tied to one measured line, so the functionals' agreement on their size shows little, and it's their changes between members that test them. The runs have a frozen core, and on our test molecules r²SCAN's 2p shifts of Al, Si, P and S were on average 6 to 7% larger than all-electron PySCF's, by up to 0.6 eV, and some metals' were off by as large a share or more. A small shift whose initial- and final-state parts nearly cancel can be off by a larger one. A member with unlike atoms of an element gives the sort that its note names. Unless the quantity names an element, that atom can be of another element from one member to the next, as the one that binds comes first. Outside metals each face has its own zero, its vacuum level, so a change of binding energy between faces includes that of their potentials, and spectra wouldn't show it as it stands. Members can differ in their site and coverage, and their own records have the known errors."], "members": [{"member": "bare Co(0001)", "note": "2p3/2 of surface Co bonded to 9 Co, and to F of the species; its own record has a doubt; its sort is unchecked against measurements", "r²SCAN": -0.09, "RPBE": -0.13, "PBEsol": -0.13}, {"member": "bare Cu(111)", "note": "2p3/2 of surface Cu bonded to 9 Cu, and to F of the species; its sort is unchecked against measurements", "r²SCAN": -0.42, "RPBE": -0.43, "PBEsol": -0.42}, {"member": "bare Mo(110)", "note": "3d5/2 of surface Mo bonded to 10 Mo, and to F of the species; its sort is unchecked against measurements", "r²SCAN": 0.09, "RPBE": 0.05, "PBEsol": 0.06}, {"member": "bare Ru(0001)", "note": "3d5/2 of surface Ru bonded to 9 Ru, and to F of the species; its sort is unchecked against measurements", "r²SCAN": -0.17, "RPBE": -0.18, "PBEsol": -0.15}, {"member": "bare W(110)", "note": "4f7/2 of surface W bonded to 10 W, and to F of the species; its sort is unchecked against measurements", "r²SCAN": 0.12, "RPBE": 0.11, "PBEsol": 0.12}], "agreement": {"margin": 0.1, "all methods": {"on_each_member's_sign": {"agree": 3, "disagree": 0, "too_close_to_tell": 2}, "on_each_pair's_order": {"agree": 8, "disagree": 0, "too_close_to_tell": 2}}, "RPBE against r²SCAN": {"on_each_member's_sign": {"agree": 3, "disagree": 0, "too_close_to_tell": 2}, "on_each_pair's_order": {"agree": 8, "disagree": 0, "too_close_to_tell": 2}, "mean_difference": -0.022, "mean_absolute_difference_as_percent_of_the_mean_size": 12.4, "mean_absolute_difference_in_changes_between_members_as_percent_of_their_mean_size": 6.7}, "PBEsol against r²SCAN": {"on_each_member's_sign": {"agree": 3, "disagree": 0, "too_close_to_tell": 2}, "on_each_pair's_order": {"agree": 8, "disagree": 0, "too_close_to_tell": 2}, "mean_difference": -0.01, "mean_absolute_difference_as_percent_of_the_mean_size": 10.1, "mean_absolute_difference_in_changes_between_members_as_percent_of_their_mean_size": 11.2}}}]}